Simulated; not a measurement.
{"formula": "RbSH", "space_group": "P2_1/m", "property": "Bader charges", "method": {"name": "r²SCAN+rVV10, with Bader's analysis of the density", "program": "our DFT code", "known_error": "In our tests on over 100 crystals, our DFT code's and VASP's mean charges of an element differed by 0.01 e in the median, and by about 0.3 e at most, in perchlorates, where our DFT code's match a calculation with all the electrons."}, "notes": ["A Bader charge is not an oxidation state: in a salt it's usually smaller, and in an alloy it also counts how the atoms share the space.", "Our own script averages the atoms' charges, and gives any maximum of the density on a bond between two like atoms of a non-metal or metalloid to those atoms.", "The remaining notes are on the crystal's structure and ground state.", "A real form can lie above another if it is made at high pressure or temperature. DFT can also misrank two forms, as r²SCAN puts rutile above anatase, and hcp Co above bcc.", "The gap in r²SCAN+rVV10 is typically 20 to 30% too narrow, by our tests."], "values": {"mean_charges_e": {"Rb": 0.82, "H": -0.12, "S": -0.7}, "mean_basin_volumes_Å3": {"Rb": 29.3, "H": 7.8, "S": 39.0}}, "structure": {"cell": {"a": 4.498, "b": 5.12, "c": 6.825, "beta": 102.24}, "sites": [["Rb", "2e", 0.2329, 0.25, 0.2619], ["H", "2e", 0.5278, 0.25, 0.8985], ["S", "2e", 0.2644, 0.25, 0.761]], "relaxed_in": "r²SCAN+rVV10", "starting_structure": "a calculated one from the Materials Project"}, "ground_state": {"method": "r²SCAN+rVV10", "program": "our DFT code", "energy_above_hull_meV_per_atom": 13, "magnetic_order": "none"}, "notes_on_the_results": {"notes": ["The remaining notes are on the crystal's structure and ground state.", "The crystal lies 13 meV per atom above another structure of this formula, one built by analogy with a form of CsHS, in space group I4/m."]}, "run_times": {"this_property": ["Our DFT code, r²SCAN+rVV10 single point with Bader charges (6 atoms, 270 k-points): 10 s on 4 vCPUs (AMD EPYC)."]}}